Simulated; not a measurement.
{"formula": "BiOS", "space_group": "I4/mmm", "property": "Raman spectrum", "method": {"name": "harmonic modes at Γ, from force constants by displacements in r²SCAN+rVV10, and Born charges and Raman tensors by perturbation theory in r²SCAN, with Placzek's formula for a powder's areas at 532 nm and 300 K, off resonance", "program": "The DFT code, with our own scripts for the modes, their symmetries and their areas", "known_error": "In our tests on 40 insulators, half of 110 measured Raman lines were met within 1.4%, and nine in ten within 7%; the line of largest area was the one that is measured strongest in 8 of 10 crystals (whose spectra we took from memory), and no efficiency was set against a measured one."}, "notes": ["Strongest means of largest area. Widths aren't calculated, and a narrow line may stand taller.", "Only a few kinds of bond are examined in naming a mode's motion, so it may also stretch others.", "Wavevectors q are in the reciprocal axes of the conventional cell.", "The vibrations are calculated without spin–orbit coupling, which can shift them with such heavy atoms.", "The remaining notes are on the crystal's structure and ground state.", "Without spin–orbit coupling, the gap in r²SCAN+rVV10 of a compound of Pb, Bi or Po can be far wider than the real one, as it is in PbTe and Bi₂Te₃.", "With spin–orbit coupling a gap in r²SCAN+rVV10 is usually too narrow, so it needn't be nearer the real one than the gap without."], "caution": "Some of these results are doubtful; see the notes after them.", "values": {"lines_allowed_by_symmetry": 6, "strongest_line_cm-1": 127, "strongest_line_percent_of_area": 90, "strongest_line_efficiency_1e-9_per_cm_per_sr": 23000, "total_efficiency_1e-9_per_cm_per_sr": 25000, "lines": [{"frequency_cm-1": 58, "symmetry": "Eg", "area_percent_of_strongest": 8, "kinetic_energy_and_motion": "Bi 97%"}, {"frequency_cm-1": 127, "symmetry": "Eg", "area_percent_of_strongest": 100, "kinetic_energy_and_motion": "S 93%; turns S₂ groups"}, {"frequency_cm-1": 156, "symmetry": "A1g", "area_percent_of_strongest": "<1", "kinetic_energy_and_motion": "Bi 100%"}, {"frequency_cm-1": 366, "symmetry": "B1g", "area_percent_of_strongest": "<1", "kinetic_energy_and_motion": "O 100%; stretches Bi–O"}, {"frequency_cm-1": 422, "symmetry": "Eg", "area_percent_of_strongest": 2, "kinetic_energy_and_motion": "O 97%; stretches Bi–O"}, {"frequency_cm-1": 520, "symmetry": "A1g", "area_percent_of_strongest": "<1", "kinetic_energy_and_motion": "S 100%; stretches S–S"}], "optical_modes_by_where_symmetry_allows_them": {"Raman": "2A1g + B1g + 3Eg", "infrared": "2A2u + 2Eu"}, "mean_electronic_permittivity": 8.9}, "structure": {"cell": {"a": 3.915, "c": 14.578}, "sites": [["Bi", "4e", 0, 0, 0.1629], ["O", "4d", 0, 0.5, 0.25], ["S", "4e", 0, 0, 0.4291]], "relaxed_in": "r²SCAN+rVV10", "starting_structure": "a calculated one from the Alexandria database"}, "ground_state": {"method": "r²SCAN+rVV10", "program": "dft", "energy_above_hull_meV_per_atom": 81, "magnetic_order": "none"}, "notes_on_the_results": {"notes": ["With a least direct gap of only 1.19 eV in r²SCAN+rVV10, the Raman strengths are rough, and in our test a gap of 1.2 eV gave ZnO the wrong strongest line. They grow fast as a gap narrows, so any error in the gap shows in them, and a laser of 2.33 eV that is near the real gap, or above it, gives other strengths, by resonance.", "Its harmonic spectrum, by frozen waves, has a mode of 14i cm⁻¹ at the zone-boundary point q = (0, 0, 1), so the crystal may distort at 0 K, and all of this is for the undistorted structure."]}, "run_times": {"this_property": ["r²SCAN+rVV10 finite-difference Γ-point phonons with their ground state (6 atoms, 243 k-points): 24 s on 16 vCPUs (AMD EPYC).", "r²SCAN DFPT permittivity and Born charges with their ground state (6 atoms, 243 k-points, 1,125-point k-mesh for the density and further k-points of its own for the field's response): 30 s on 16 vCPUs (AMD EPYC).", "r²SCAN DFPT Raman tensors and χ⁽²⁾ with their ground state (6 atoms, 72 k-points, 576-point k-mesh for the density and further k-points of its own for the field's response): 3.1 min on 16 vCPUs (Intel Xeon).", "Together these used 64 vCPU-minutes."]}}